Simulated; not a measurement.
{"formula": "Ba3Ag2", "space_group": "R-3", "property": "phonon-limited electrical resistivity", "method": {"name": "An attempt at harmonic phonons and their coupling to the electrons by linear response in r²SCAN, without spin–orbit coupling, and then at the Boltzmann equation, whose result our own script scales to the converged plasma energy", "program": "dft", "known_error": "In our tests it gave 0.35 to 1.6 times the measured resistivities of 37 compounds, and typically 0.85 times."}, "caution": "Some of these results are doubtful; see the notes after them.", "values": {"resistivity_300K_microohm_cm": null}, "structure": {"cell": {"a": 10.497, "c": 19.448}, "sites": [["Ba", "3a", 0, 0, 0], ["Ba", "6c", 0, 0, 0.2057], ["Ba", "18f", 0.0212, 0.261, 0.5939], ["Ag", "18f", 0.0268, 0.5973, 0.5612]], "relaxed_in": "r²SCAN", "starting_structure": "a calculated one from the Materials Project"}, "ground_state": {"method": "r²SCAN", "program": "dft", "energy_above_hull_meV_per_atom": 4, "magnetic_order": "ferromagnetic", "kind_of_order_is_decided_in_this_method": false}, "notes_on_the_results": {"notes": ["No value is given. The ground state has moments, which a run in PBEsol didn't keep, and this calculation is of the crystal without them.", "Its Fermi surface has features that are too fine for the mesh. There were 2 runs, in which the phonons' mesh, the k-points and the Fermi surface's mesh stood for supercells of the following widths. At 14, 28 and 83 Å, the Fermi surface wasn't well resolved, and λ was 0.69. At 14, 28 and 110 Å, the same happened. No larger mesh was tried, by our limits on a calculation's memory and time. The run's numbers follow all the same. They may be far off.", "The DFT code relaxed the crystal again in r²SCAN, where its volume is 0.3% larger. Linear response gave its harmonic phonons and their coupling to the electrons, on a mesh that stands for a supercell 14 Å wide. The electrons' smearing of 0.4 eV, with which the phonons were calculated, can hide a weak charge-density wave. For the sums over the Fermi surface, the phonons and their coupling were interpolated onto a much denser mesh.", "By the Boltzmann equation, phonons give a perfect crystal 265 μΩ cm at 300 K, as the inverse of its mean conductivity. It is 267 in the plane of a and b, and 262 along c.", "Carriers, in r²SCAN: a plasma energy of 1.54 eV, 1.08 states per eV per atom at the Fermi level, and a root mean square speed of 0.19 × 10⁶ m/s. The plasma energy is a root mean square over directions. It is 1.56 in the plane of a and b, and 1.49 along c. The density of states is averaged over much less than 0.1 eV, and a mean over that range differs from it.", "Scattering: λ = 0.69, and λ_tr = 0.68 with each collision counted by how much it turns the current. Half of λ_tr comes from phonons under 5.5 meV. The lifetime, by Drude's formula, is 7.81 fs.", "In μΩ cm, the resistivity is 1207 λ_tr over the square of the plasma energy in eV, times 1.00 for how fully 300 K excites the phonons, and times 0.76 for the rest: the current favours the states that scatter least, and the bands change within kT of the Fermi level. With only the temperature and the phonons' excitation changed, as in Ziman's formula, it rises by 0.337% per K at 300 K, and falls to 63.7 μΩ cm at 77 K, where that formula errs high. Half of the resistivity at 77 K comes from phonons under 5.4 meV.", "The mean free path, weighted by the current, is 1.95 nm. That is so short that a real crystal's resistivity would begin to saturate, below this value. A square wire 8 nm wide along c, the best of three directions at right angles, would have 312 μΩ cm, if its walls scatter every electron diffusely. Wires in other directions may differ: in our two tests on cubic metals, they gave up to 7% more in NiAl, and about twice as much in ReO₃.", "By Drude's formula, the resistivity is scaled from the plasma energy on the Fermi surface's mesh to the converged one. The mean free path isn't scaled, and its change with the mesh isn't given. With an eighth of the points on the mesh for the Fermi surface, the resistivity comes out within 1%, and the wire's differs by under 1%. The density of states on the mesh for the Fermi surface is 11% above the converged one, so λ is probably about as much too high. The figure that is given for the states at the Fermi level is the converged one, and not the mesh's. These numbers are from the run at 14, 28 and 110 Å. At q = (0, 0, 1.5) and q = (0.5, 0, 0.5) in the reciprocal axes of the cell that is given, where a distortion would double the primitive cell, the phonons are merely interpolated, so an instability there could be missed.", "The remaining notes are on the crystal's structure and ground state.", "The magnetic order is undecided, since a rougher run with opposed spins, which are slight within the atomic spheres, ended near or below parallel spins and wasn't followed up. DFT often gives a metal weak moments that the real one lacks, so this one's may not be real."]}, "run_times": {"this_property": ["r²SCAN single point (15 atoms, 3×3×3 k-mesh): 9 s on 4 vCPUs (AMD EPYC).", "r²SCAN relaxation, 2 runs (15 atoms): 14 s (81 k-points, 4 steps) and 17 s (162 k-points, 2 steps) on 16 vCPUs (AMD EPYC).", "r²SCAN DFPT electron–phonon coupling with its ground state, Boltzmann resistivity and Eliashberg equations, 2 runs (15 atoms, 32 k-points, 4-point q-mesh): 2.9 h (864-point fine k- and q-mesh) and 3.3 h (2,048-point fine k- and q-mesh) on 60 vCPUs (Intel Xeon).", "Together these used 370 vCPU-hours."]}}